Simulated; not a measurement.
{"formula": "Y6GeSi2Se3", "space_group": "C2/m", "property": "Bader charges", "method": {"name": "r²SCAN, with Bader's analysis of the density", "program": "our DFT code", "known_error": "In our tests on over 100 crystals, our DFT code's and VASP's mean charges of an element differed by 0.01 e in the median, and by about 0.3 e at most, in perchlorates, where our DFT code's match a calculation with all the electrons."}, "notes": ["A Bader charge is not an oxidation state: in a salt it's usually smaller, and in an alloy it also counts how the atoms share the space.", "Our own script averages the atoms' charges, and gives any maximum of the density on a bond between two like atoms of a non-metal or metalloid to those atoms.", "Electrons between the atoms, as in an electride, count as an atom's unless the density has a maximum there."], "values": {"mean_charges_e": {"Y": 1.76, "Ge": -2.04, "Si": -2.06, "Se": -1.47}, "mean_basin_volumes_Å3": {"Y": 16.1, "Ge": 34.4, "Si": 34.3, "Se": 33.3}}, "structure": {"cell": {"a": 18.075, "b": 4.115, "c": 8.303, "beta": 103.94}, "sites": [["Y", "4i", 0.1637, 0, 0.0922], ["Y", "4i", 0.1702, 0, 0.5751], ["Y", "4i", 0.4964, 0, 0.7575], ["Ge", "2a", 0, 0, 0], ["Si", "4i", 0.3333, 0, 0.6665], ["Se", "2c", 0, 0, 0.5], ["Se", "4i", 0.3334, 0, 0.1666]], "relaxed_in": "r²SCAN", "starting_structure": "a calculated one from the Alexandria database"}, "ground_state": {"method": "r²SCAN", "program": "our DFT code", "energy_above_hull_meV_per_atom": 24, "magnetic_order": "none"}, "run_times": {"this_property": ["Our DFT code, r²SCAN single point with Bader charges (12 atoms, 288 k-points): 16 s on 16 vCPUs (Intel Xeon)."]}}